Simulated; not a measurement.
{"formula": "Mo3Cr2MnB4", "space_group": "Amm2", "property": "relaxed structure and formation energy", "method": {"name": "r²SCAN", "program": "dft", "known_error": "On magnetic metals in our tests, it missed measured formation enthalpies by 0.08 eV per atom and volumes by 2% on average. Its competing phases and elements may have used any of our builds. Put on one zero, their energies agreed within 0.13 meV per atom in nine of ten, but about one magnetic run in fifty ended in another state."}, "notes": ["A learned potential took the relaxation's first steps, and DFT finished it. No distortion of lower symmetry was looked for, except any that an order of spins or orbitals brings, so the crystal may be unstable against one.", "The hull is built from a list of measured and predicted phases of these elements, in the same method. Most of those were relaxed by a learned potential and then loosely by DFT, which in a few left the potential's cell as it was.", "In our tests the cohesive energies of 22 transition metals missed by 0.4 eV per atom on average, and a compound carries its elements' errors in proportion.", "The states at the Fermi level are averaged over about 0.1 eV.", "A label such as Mo1 counts that element's sites, in the structure's order.", "Our list of phases has no other structure of this formula, so none was compared.", "r²SCAN puts the magnetic metals Cr, Fe and Co too low in energy beside many of their compounds, so one that has been made can seem unstable, most of all where that element is among its competing phases. In our tests, the formation energies of CoSb, Co₂P, Zr₂Co, HfCo₂, FeGe, FeSi and Cr₃Si lay about 0.1 to 0.2 eV per atom above measured ones, but those of Pt's alloys with Cr or Fe (CrPt₃, FePt, FePt₃ and Fe₃Pt) lay about as far below.", "r²SCAN can give a metal moments that are too large, or that the real one lacks, and can choose the wrong order."], "structure": {"cell": {"a": 3.097, "b": 8.17, "c": 8.089}, "sites": [["Mo", "2a", 0, 0, 0], ["Mo", "4d", 0, 0.1778, 0.3254], ["Cr", "4e", 0.5, 0.2487, 0.5749], ["Mn", "2a", 0, 0, 0.6487], ["B", "2b", 0.5, 0, 0.2115], ["B", "2b", 0.5, 0, 0.4461], ["B", "4e", 0.5, 0.1124, 0.8188]], "relaxed_in": "r²SCAN", "before_relaxation": {"source": "a calculated one, made by putting other elements into a structure from the Materials Project or the Crystallography Open Database and relaxing it with the learned potential PET-OMat", "space_group": "Amm2", "cell": {"a": 3.102, "b": 8.173, "c": 8.071}, "sites": [["Mo", "2a", 0, 0, 0], ["Mo", "4d", 0, 0.1779, 0.3277], ["Cr", "4e", 0.5, 0.2481, 0.5767], ["Mn", "2a", 0, 0, 0.6504], ["B", "2b", 0.5, 0, 0.2123], ["B", "2b", 0.5, 0, 0.451], ["B", "4e", 0.5, 0.1113, 0.8173]]}}, "values": {"formation_energy_eV_per_atom": -0.382, "energy_above_hull_meV_per_atom": 59, "cohesive_energy_eV_per_atom": 5.57, "band_gap_eV": 0.0, "states_at_fermi_level_per_eV_per_atom": 0.44, "unenhanced_sommerfeld_coefficient_mJ_per_K2_per_mol_of_atoms": 1.05, "density_g_per_cm3": 7.95, "volume_Å3_per_atom": 10.23, "magnetic_order": "antiferromagnetic", "kind_of_order_is_decided_in_this_method": true, "net_moment_μB_per_formula_unit": 0.0, "dimensions_of_bonding": 3, "is_polar": true, "nearest_neighbours_Å": {"B–B": 1.84, "Mn–B": 2.25, "Cr–B": 2.27, "Mo–B": 2.31}, "neighbours": {"Mo1": "6 B (2 at 2.31 and 4 at 2.32 Å), 4 Cr at 2.64 Å, 1 Mn at 2.84 Å and 6 Mo (2 at 2.99, 2 at 3.01 and 2 at 3.10 Å)", "Mo2": "6 B (4 at 2.31 and 2 at 2.34 Å), 4 Cr (2 at 2.61 and 2 at 2.62 Å), 5 Mo at 2.91 to 3.10 Å and 2 Mn at 2.99 and 3.00 Å", "Cr": "4 B at 2.27 to 2.36 Å, 6 Mo (2 at 2.61, 2 at 2.62 and 2 at 2.64 Å) and 2 Mn at 2.62 Å", "Mn": "6 B (2 at 2.25 and 4 at 2.27 Å), 4 Cr at 2.62 Å and 5 Mo (1 at 2.84, 2 at 2.99 and 2 at 3.00 Å)", "B1": "1 B at 1.90 Å, 6 Mo at 2.31 Å and 2 Cr at 2.33 Å", "B2 and B3": "1 B at 1.84 to 1.90 Å, 2 Mn at 2.25 to 2.27 Å, 2 Cr at 2.27 to 2.36 Å and 4 Mo at 2.31 to 2.34 Å"}, "shortest_distances_of_other_pairs_Å": {"Cr–Cr": 3.1, "Mn–Mn": 3.1}, "lowest_mixture_of_other_formulas": [{"formula": "Mo2MnB2", "space_group": "P4/mbm", "share_of_atoms": 0.5, "formation_energy_eV_per_atom": -0.499, "structure_is_from": "the Materials Project"}, {"formula": "Mo2CrB2", "space_group": "P4/mbm", "share_of_atoms": 0.25, "formation_energy_eV_per_atom": -0.428, "structure_is_from": "the Materials Project"}, {"formula": "CrB", "space_group": "I4_1/amd", "share_of_atoms": 0.2, "formation_energy_eV_per_atom": -0.424, "structure_is_from": "the Materials Project"}, {"formula": "Cr", "share_of_atoms": 0.05}], "energy_above_that_mixture_meV_per_atom": 59}, "notes_on_the_results": {"notes": ["The formation energy is relative to bcc Mo, antiferromagnetic bcc Cr, antiferromagnetic δ-Mn (lower in r²SCAN than its usual form) and α-rhombohedral B."]}, "run_times": {"relaxation_and_ground_state": ["The learned potential PET-OMat, first guess at the structure, which DFT may not use (10 atoms): 9 s on 4 vCPUs (Intel Xeon).", "r²SCAN single point, 19 runs: from 15 s (10 atoms, 80 k-points, spin-polarised) to 6.8 min (40 atoms, 128 k-points, spin-polarised, light settings) on 4 vCPUs, summing to 24 min.", "r²SCAN single point, 3 runs (spin-polarised): from 12 s (10 atoms, 792 k-points) to 37 s (20 atoms, 256 k-points, light settings) on 16 vCPUs (AMD EPYC), summing to 83 s.", "r²SCAN relaxation, 3 runs (spin-polarised): from 38 s (10 atoms, 384 k-points, 6 steps) to 3.2 min (20 atoms, 192 k-points, 6 steps) on 4 vCPUs, summing to 5.3 min.", "r²SCAN single point (10 atoms, 384 k-points, spin-polarised, light settings): 57 s on 4 vCPUs (AMD EPYC 9R45).", "r²SCAN single point with band energies (20 atoms, 396 k-points, bands at 191 k-points, spin-polarised): 66 s on 16 vCPUs (AMD EPYC).", "Together these used 2.7 vCPU-hours."]}}